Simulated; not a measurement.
{"material": "amorphous SiO₂/largely crystalline HfO₂ with an oxide layer of 75% Sc and 25% C", "family": "dipole layers between amorphous silica and largely crystalline hafnia", "design": {"dopant": "Sc", "codopant": "C", "share": 25}, "added_cations_1e14_per_cm2": {"C": 1.81, "Sc": 5.44}, "method": "Learned potentials made this structure. NEP89 quenched the two films, and PET-MAD relaxed them, and then, with every mass set to 25 u, melted the middle of the stack at 5000 K, held it at 3200 K for 4.5 ps, cooled it to 1400 K in 9 ps and then to 100 K, and relaxed it. r²SCAN at 500 eV (PAW, Γ point, dipole correction) then relaxed it for up to 12 steps, towards 0.12 eV/Å. Atoms tagged 0 stayed where the potentials put them, and those tagged 2 moved as one body. The undoped stacks' and crystalline oxides' values were calculated beforehand in the DFT code, with the same PAW files. A threshold shift is the vacuum step of a blank, which is the same stack with a layer of HfO₂, less this stack's. In trials with C alone, no chain of bonds joined the silica to the hafnia in 12 of 16 cells. The shift of such a cell is that of two separate faces with the oxide between them, and not of a bonded gate stack. About half of the carbon was free CO₂.", "check_against_measurements": "This method missed its check: for six elements, differences between mean shifts were 0.32 V off, where 0.25 was allowed and predicting no change gives 0.44. That supports a large change's direction, and not its size. The other quantities are unchecked. No measured shift was compared for C. Measured with Sc alone, in other stacks: −0.05 V for a whole film of its oxide, with fixed charge taken out (Adachi et al., ECS Transactions 11(4), 157, 2007).", "limits": "There is no silicon channel, gate metal or fixed charge, and the layer was put at the interface by hand. The potentials have no explicit long-range electrostatics. PET-MAD's energies favour large dipoles more than r²SCAN's do, so it probably exaggerates differences between layers. The slab's free faces can set its gap. The melt's height is fixed by an assumed volume for each oxide, which the added thickness mostly repeats.", "note": "This is one small glass. Its step scatters from glass to glass by 0.6 to 1.2 V, depending on the layer, so only the mean of many is a prediction. A state's shares are as the DFT code divides it among the atoms, and another division would give other shares.", "zero_of_the_shifts": "The blank only adds HfO₂ to HfO₂, which should shift nothing, yet its vacuum step lies 0.26 ± 0.05 V from that of the stack with no layer, for an unknown cause. So the zero of these shifts is unsure by about that much, and those from the blank were mostly more negative than the measured ones. This layer's mean shift is negative from the blank and positive from the stack with no layer, so the calculation doesn't show which way it moves a threshold.", "threshold_shift_of_all_cells_V": {"mean": -0.112, "standard_error": 0.085, "cells": 128, "mean_from_the_stack_with_no_layer": 0.152}, "r2SCAN": {"vacuum_step_hafnia_less_silica_eV": -2.58, "slab_gap_eV": 3.674, "highest_filled_state_shares": {"O": 0.95, "Si": 0.01, "Hf": 0.01, "C": 0.01, "Sc": 0.02}, "lowest_empty_state_shares": {"O": 0.41, "Si": 0.0, "Hf": 0.59, "C": 0.0, "Sc": 0.0}, "threshold_shift_V": 0.905, "largest_force_left_eV_per_angstrom": 0.065, "dopants": {"C": {"effective_coordination_number": 2.98, "oxygen_bond_angstrom": 1.281, "share_of_its_oxygens_on_Si": 0.17, "share_of_its_oxygens_on_Hf": 0.33}, "Sc": {"effective_coordination_number": 4.45, "oxygen_bond_angstrom": 2.04, "share_of_its_oxygens_on_Si": 0.44, "share_of_its_oxygens_on_Hf": 0.56}}, "Si_O_Si_bridges": 41, "oxygens_on_one_Si": 14, "O_O_bonds": 0}, "structure_from_the_learned_potentials": {"cell_angstrom": [10.5, 10.5, 29.0], "elements": "O O O Si O O O Si Si Si O O O O Si O O O O O O O O O O Si Si O O O Si Si O Si O O Si O O O Si Si Si O Si O O Si O O O O O O O O Si O Si O O Si Si O Si O Si Si O Si O O O Hf O O Hf O O Hf O O O Hf O O Hf Hf Hf O O Hf Hf O O O Hf Hf O O O O O O O Hf O Hf Hf Hf O O O O O O O Hf O O Hf O O Hf O Hf O O O Hf Hf O Hf O O O O O O O O Hf Hf O O C Sc Sc Sc O O O O Sc O O O O O C O O Sc O Sc", "tags": "100111011010110110000010100110101110001000001010011100100010110000110111221221111112122221112211212222122111121212221111221121111111212112222121111111111111111111111", "positions_angstrom": [[8.934, 0.451, 12.826], [8.244, 7.063, 5.08], [1.873, 1.411, 6.899], [2.116, 4.547, 10.649], [1.716, 4.564, 12.182], [2.24, 6.054, 10.038], [1.326, 9.439, 7.168], [6.948, 6.472, 10.582], [10.242, 2.901, 9.491], [7.905, 9.722, 8.375], [7.677, 2.597, 11.715], [9.821, 8.393, 6.358], [7.85, 7.705, 11.251], [8.719, 1.428, 15.485], [4.308, 3.884, 6.288], [2.062, 2.005, 13.191], [5.917, 3.229, 9.915], [9.495, 9.501, 8.705], [7.973, 9.884, 5.164], [5.726, 4.216, 5.565], [7.394, 2.097, 5.432], [3.8, 10.243, 7.393], [9.726, 2.871, 13.315], [7.485, 3.846, 7.481], [7.417, 5.998, 9.12], [7.238, 3.66, 5.868], [0.405, 1.994, 6.648], [1.186, 3.564, 9.739], [6.844, 5.169, 11.508], [1.698, 5.361, 7.635], [4.608, 9.316, 13.014], [2.68, 9.256, 8.016], [3.592, 3.898, 10.473], [2.787, 10.223, 11.071], [9.933, 1.928, 10.755], [7.784, 0.582, 7.494], [1.443, 4.853, 6.104], [3.001, 4.612, 5.594], [5.409, 3.314, 12.611], [8.394, 4.509, 5.09], [8.338, 4.94, 8.339], [3.43, 1.327, 7.288], [1.965, 6.646, 8.574], [0.536, 7.417, 8.631], [6.614, 8.776, 10.921], [4.382, 4.26, 7.892], [9.194, 4.141, 9.44], [0.031, 8.687, 7.76], [7.431, 8.528, 7.336], [2.394, 9.716, 9.586], [3.805, 0.946, 11.167], [5.956, 9.626, 12.116], [0.649, 3.451, 6.011], [0.347, 5.81, 5.301], [7.031, 9.787, 9.72], [4.195, 2.248, 6.201], [9.213, 5.822, 5.616], [9.158, 5.789, 7.243], [6.446, 3.587, 11.432], [9.852, 1.128, 5.768], [4.499, 4.337, 17.43], [9.43, 2.802, 14.921], [8.248, 0.815, 5.94], [3.086, 7.684, 7.955], [8.273, 8.459, 5.921], [10.147, 2.132, 8.044], [3.939, 3.429, 16.153], [4.445, 3.312, 9.234], [3.798, 1.894, 8.76], [9.05, 1.894, 12.129], [3.39, 9.016, 11.973], [5.66, 7.505, 10.417], [9.197, 0.986, 21.645], [5.274, 9.823, 22.345], [0.946, 6.213, 14.443], [4.0, 2.68, 23.543], [5.473, 6.143, 22.033], [2.077, 2.59, 19.915], [9.557, 7.895, 21.282], [3.548, 4.006, 19.525], [4.716, 5.858, 19.732], [9.965, 5.787, 19.998], [5.478, 9.783, 16.301], [2.893, 7.706, 23.289], [1.353, 0.795, 18.267], [1.105, 4.356, 21.85], [5.367, 2.61, 22.003], [7.827, 0.943, 23.181], [0.436, 6.352, 21.833], [5.167, 2.384, 15.739], [10.016, 9.776, 19.618], [9.063, 0.4, 18.22], [2.653, 4.359, 23.152], [3.454, 9.661, 23.738], [8.967, 3.691, 21.264], [7.261, 7.001, 20.94], [0.035, 2.554, 22.11], [3.082, 0.866, 19.633], [6.073, 8.092, 22.834], [6.922, 5.931, 23.53], [3.86, 4.263, 21.507], [6.388, 4.329, 21.626], [4.718, 2.466, 19.842], [8.787, 9.464, 23.143], [1.199, 8.301, 22.38], [3.839, 0.428, 15.993], [2.043, 4.428, 18.14], [5.872, 9.839, 18.31], [0.993, 6.081, 18.536], [8.048, 7.565, 22.704], [7.831, 6.134, 18.486], [9.196, 2.613, 23.662], [4.992, 9.496, 20.113], [1.522, 2.689, 23.715], [1.624, 6.115, 23.594], [1.177, 0.697, 22.174], [2.343, 9.418, 19.632], [8.749, 7.647, 19.429], [0.808, 0.456, 14.107], [5.227, 7.797, 18.104], [10.285, 9.793, 21.581], [3.927, 7.733, 21.631], [10.004, 10.033, 16.725], [8.796, 4.178, 19.206], [6.211, 0.0, 23.92], [5.866, 5.818, 17.969], [7.77, 9.177, 18.616], [4.213, 0.544, 18.036], [6.553, 6.251, 16.144], [3.627, 7.799, 19.562], [1.236, 9.289, 17.76], [9.383, 6.584, 15.116], [7.959, 4.257, 23.028], [3.32, 4.198, 14.896], [6.49, 0.882, 21.616], [1.979, 6.467, 20.281], [0.359, 3.17, 15.593], [6.721, 2.696, 23.511], [9.352, 5.989, 23.04], [3.877, 0.884, 21.667], [4.078, 5.971, 23.552], [9.381, 10.021, 14.593], [2.753, 1.08, 23.313], [2.375, 7.468, 17.932], [7.178, 3.93, 17.925], [10.489, 7.033, 14.622], [7.022, 2.457, 16.51], [8.461, 5.498, 16.417], [4.081, 1.992, 12.745], [4.259, 0.216, 13.891], [7.793, 9.019, 14.834], [9.574, 2.352, 18.637], [1.424, 0.19, 11.986], [6.195, 8.121, 15.378], [9.995, 4.761, 17.674], [10.275, 7.658, 18.048], [8.223, 3.81, 15.379], [2.846, 2.279, 16.593], [0.09, 8.274, 14.353], [1.431, 0.878, 13.118], [2.399, 9.686, 16.228], [7.148, 0.989, 17.881], [1.526, 4.27, 14.068], [4.871, 8.098, 13.992], [1.023, 2.736, 17.633]]}, "structure_after_r2SCAN": {"cell_angstrom": [10.5, 10.5, 29.0], "elements": "O O O Si O O O Si Si Si O O O O Si O O O O O O O O O O Si Si O O O Si Si O Si O O Si O O O Si Si Si O Si O O Si O O O O O O O O Si O Si O O Si Si O Si O Si Si O Si O O O Hf O O Hf O O Hf O O O Hf O O Hf Hf Hf O O Hf Hf O O O Hf Hf O O O O O O O Hf O Hf Hf Hf O O O O O O O Hf O O Hf O O Hf O Hf O O O Hf Hf O Hf O O O O O O O O Hf Hf O O C Sc Sc Sc O O O O Sc O O O O O C O O Sc O Sc", "tags": "100111011010110110000010100110101110001000001010011100100010110000110111221221111112122221112211212222122111121212221111221121111111212112222121111111111111111111111", "positions_angstrom": [[8.886, 0.222, 12.634], [8.244, 7.063, 5.08], [1.873, 1.411, 6.899], [2.108, 4.521, 10.615], [1.64, 4.458, 12.136], [2.201, 6.043, 10.044], [1.326, 9.439, 7.168], [6.946, 6.384, 10.617], [10.243, 2.892, 9.471], [7.905, 9.722, 8.375], [7.647, 2.455, 11.647], [9.821, 8.393, 6.358], [7.841, 7.624, 11.293], [8.631, 1.025, 15.321], [4.308, 3.884, 6.288], [1.907, 1.792, 13.178], [5.915, 3.19, 9.881], [9.495, 9.501, 8.705], [7.973, 9.884, 5.164], [5.726, 4.216, 5.565], [7.394, 2.097, 5.432], [3.8, 10.243, 7.393], [9.686, 2.617, 13.245], [7.485, 3.846, 7.481], [7.42, 5.973, 9.143], [7.238, 3.66, 5.868], [0.405, 1.994, 6.648], [1.199, 3.528, 9.702], [6.841, 5.063, 11.527], [1.698, 5.361, 7.635], [4.534, 9.119, 12.828], [2.68, 9.256, 8.016], [3.602, 3.93, 10.456], [2.737, 10.221, 11.015], [9.934, 1.855, 10.685], [7.784, 0.582, 7.494], [1.443, 4.853, 6.104], [3.001, 4.612, 5.594], [5.396, 3.159, 12.577], [8.394, 4.509, 5.09], [8.338, 4.94, 8.339], [3.43, 1.327, 7.288], [1.965, 6.646, 8.574], [0.536, 7.417, 8.631], [6.626, 8.694, 10.902], [4.382, 4.26, 7.892], [9.204, 4.138, 9.442], [0.031, 8.687, 7.76], [7.431, 8.528, 7.336], [2.333, 9.792, 9.526], [3.691, 0.971, 11.257], [5.926, 9.546, 12.072], [0.649, 3.451, 6.011], [0.347, 5.81, 5.301], [7.042, 9.728, 9.728], [4.195, 2.248, 6.201], [9.213, 5.822, 5.616], [9.158, 5.789, 7.243], [6.427, 3.477, 11.407], [9.852, 1.128, 5.768], [4.33, 3.88, 17.17], [9.334, 2.424, 14.829], [8.248, 0.815, 5.94], [3.086, 7.684, 7.955], [8.273, 8.459, 5.921], [10.147, 2.132, 8.044], [3.81, 2.928, 15.929], [4.439, 3.31, 9.226], [3.798, 1.894, 8.76], [9.006, 1.703, 12.004], [3.363, 8.915, 11.737], [5.666, 7.421, 10.427], [9.024, 0.457, 21.398], [5.101, 9.294, 22.099], [0.809, 5.822, 14.551], [3.827, 2.151, 23.296], [5.3, 5.614, 21.786], [1.92, 2.074, 19.647], [9.383, 7.378, 21.042], [3.406, 3.499, 19.279], [4.558, 5.333, 19.498], [9.788, 5.277, 19.765], [5.301, 9.217, 16.088], [2.72, 7.176, 23.043], [1.228, 0.266, 18.037], [0.932, 3.827, 21.603], [5.194, 2.081, 21.756], [7.654, 0.414, 22.934], [0.263, 5.823, 21.586], [5.05, 1.919, 15.499], [9.878, 9.256, 19.364], [8.889, -0.102, 17.981], [2.48, 3.83, 22.906], [3.281, 9.131, 23.491], [8.797, 3.164, 21.021], [7.092, 6.468, 20.693], [-0.138, 2.025, 21.863], [2.925, 0.332, 19.399], [5.9, 7.562, 22.588], [6.749, 5.402, 23.284], [3.687, 3.734, 21.261], [6.215, 3.8, 21.379], [4.559, 1.953, 19.604], [8.614, 8.935, 22.897], [1.026, 7.772, 22.133], [3.671, -0.095, 15.814], [1.883, 3.932, 17.92], [5.714, 9.312, 18.076], [0.816, 5.564, 18.294], [7.875, 7.036, 22.458], [7.665, 5.65, 18.227], [9.023, 2.084, 23.416], [4.815, 8.984, 19.886], [1.349, 2.16, 23.468], [1.451, 5.585, 23.347], [1.004, 0.168, 21.928], [2.173, 8.89, 19.401], [8.588, 7.135, 19.19], [0.714, 0.162, 14.048], [5.047, 7.287, 17.911], [10.112, 9.264, 21.335], [3.754, 7.204, 21.385], [9.846, 9.556, 16.495], [8.604, 3.675, 18.961], [6.038, -0.529, 23.674], [5.709, 5.339, 17.716], [7.611, 8.686, 18.425], [4.089, 0.04, 17.83], [6.43, 5.828, 15.92], [3.453, 7.279, 19.324], [1.062, 8.766, 17.521], [9.144, 6.201, 14.715], [7.786, 3.728, 22.782], [3.236, 3.636, 14.612], [6.318, 0.353, 21.37], [1.804, 5.942, 20.046], [0.253, 2.765, 15.514], [6.548, 2.166, 23.264], [9.179, 5.46, 22.794], [3.704, 0.355, 21.42], [3.905, 5.442, 23.305], [9.282, 9.653, 14.351], [2.58, 0.55, 23.067], [2.195, 6.946, 17.702], [6.934, 3.412, 17.809], [10.337, 6.647, 14.469], [6.882, 2.013, 16.332], [8.371, 5.174, 16.172], [4.011, 1.929, 12.91], [4.113, -0.071, 13.784], [7.668, 8.698, 14.605], [9.404, 1.854, 18.401], [1.338, 0.003, 11.93], [6.099, 7.671, 15.034], [9.79, 4.302, 17.45], [10.067, 7.124, 17.761], [8.106, 3.407, 15.28], [2.735, 1.791, 16.417], [-0.008, 7.883, 14.194], [1.316, 0.65, 13.07], [2.251, 9.151, 16.022], [6.986, 0.467, 17.604], [1.352, 3.885, 13.924], [4.757, 7.8, 13.684], [0.901, 2.206, 17.465]]}, "run_times": ["melt and quench of 2 cells with the learned potential PET-MAD, 64 runs (165 atoms): 2,082 to 5,912 s each on 4 vCPUs (AMD EPYC, Intel Xeon).", "r²SCAN relaxation, 128 runs (165 atoms): 123 to 1,053 s each on 16 vCPUs (AMD EPYC, Intel Xeon).", "HSE06 single point, 4 runs (165 atoms): 531 to 640 s each on 16 vCPUs (AMD EPYC, Intel Xeon)."]}